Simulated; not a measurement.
{"formula": "BaGaAs", "space_group": "C2/m", "property": "relaxed structure and formation energy", "method": {"name": "r²SCAN+rVV10", "program": "dft"}, "notes": ["A learned potential took the relaxation's first steps, and DFT finished it. No distortion of lower symmetry was looked for, except any that an order of spins or orbitals brings, so the crystal may be unstable against one.", "The hull is built from a list of measured and predicted phases of these elements, in the same method. Most of those were relaxed by a learned potential and then loosely by DFT, which in a few left the potential's cell as it was.", "The states at the Fermi level are averaged over about 0.1 eV.", "The formation energy is relative to bcc Ba, α-Ga and grey As.", "Our list of phases has no other structure of this formula, so none was compared."], "structure": {"cell": {"a": 12.659, "b": 4.096, "c": 8.894, "beta": 132.62}, "sites": [["Ba", "4i", 0.2142, 0, 0.2097], ["Ga", "4i", 0.0353, 0, 0.404], ["As", "4i", 0.4867, 0, 0.2082]], "relaxed_in": "r²SCAN+rVV10", "before_relaxation": {"source": "a calculated one from the Open Quantum Materials Database", "space_group": "C2/m", "cell": {"a": 12.816, "b": 4.164, "c": 8.982, "beta": 132.34}, "sites": [["Ba", "4i", 0.2166, 0, 0.2106], ["Ga", "4i", 0.0387, 0, 0.4057], ["As", "4i", 0.4863, 0, 0.2053]]}}, "values": {"formation_energy_eV_per_atom": -0.951, "energy_above_hull_meV_per_atom": 55, "cohesive_energy_eV_per_atom": 3.72, "band_gap_eV": 0.0, "states_at_fermi_level_per_eV_per_atom": 0.16, "unenhanced_sommerfeld_coefficient_mJ_per_K2_per_mol_of_atoms": 0.39, "density_g_per_cm3": 5.52, "volume_Å3_per_atom": 28.28, "magnetic_order": "none", "dimensions_of_bonding": 3, "is_polar": false, "nearest_neighbours_Å": {"Ga–Ga": 2.4, "Ga–As": 2.48, "Ba–Ga": 3.36}, "neighbours": {"Ba": "5 Ga (2 at 3.36, 1 at 3.66 and 2 at 3.77 Å), 6 As at 3.42 to 3.82 Å and 3 Ba (1 at 3.99 and 2 at 4.10 Å) [distorted BaAs₆ trigonal prism; 1 more Ga at 4.05 Å]", "Ga": "1 Ga at 2.40 Å, 2 As at 2.48 Å and 5 Ba (2 at 3.36, 1 at 3.66 and 2 at 3.77 Å)", "As": "2 Ga at 2.48 Å (111° apart) and 5 Ba (2 at 3.42, 1 at 3.46 and 2 at 3.53 Å)"}, "lowest_mixture_of_other_formulas": [{"formula": "Ba7Ga4As9", "space_group": "Pmmn", "share_of_atoms": 0.494, "formation_energy_eV_per_atom": -1.121, "structure_is_from": "the Materials Project"}, {"formula": "Ba3GaAs3", "space_group": "Pnma", "share_of_atoms": 0.259, "formation_energy_eV_per_atom": -1.243, "structure_is_from": "the Materials Project"}, {"formula": "BaGa4", "space_group": "I4/mmm", "share_of_atoms": 0.247, "formation_energy_eV_per_atom": -0.527, "structure_is_from": "the Materials Project"}], "energy_above_that_mixture_meV_per_atom": 55}, "notes_on_the_results": {"notes": ["Through its 6 As, Ba shares a face with 1 Ba, edges with 9 Ba, and corners with 8 Ba (Ba–As–Ba 143 to 145°). That count leaves out Ga.", "No moments survive from a start with parallel spins.", "It has no gap, as the valence and conduction bands overlap, by at least 0.66 eV."], "on_the_method": {"known_error": "On compounds with a large volume per atom in our tests, it missed measured formation enthalpies by 0.06 eV per atom and volumes by 1.7% on average. Its competing phases and elements may have used any of our builds. Put on one zero, their energies agreed within 0.13 meV per atom in nine of ten, but about one magnetic run in fifty ended in another state."}}, "run_times": {"relaxation_and_ground_state": ["The learned potential PET-MAD, first guess at the structure, which DFT may not use (6 atoms): 16 s on 4 vCPUs (AMD EPYC).", "r²SCAN+rVV10 single point, 2 runs (6 atoms): 10 s (72 k-points, spin-polarised) and 11 s (192 k-points, light settings) on 4 vCPUs (AMD EPYC).", "r²SCAN+rVV10 single point, 2 runs (6 atoms): 8 s (192 k-points, spin-polarised, light settings) and 10 s (576 k-points) on 16 vCPUs (AMD EPYC).", "r²SCAN+rVV10 relaxation (6 atoms, 225 k-points, 7 steps): 10 s on 16 vCPUs (AMD EPYC).", "r²SCAN+rVV10 single point with band energies, 2 runs (6 atoms, 300 k-points): 11 s (bands at 368 k-points) and 25 s (bands at 1,254 k-points) on 16 vCPUs (AMD EPYC).", "r²SCAN+rVV10 single point with band energies, 2 runs (6 atoms, 300 k-points): 16 s (bands at 15 k-points) and 18 s (bands at 30 k-points) on 4 vCPUs (AMD EPYC).", "Together these used 22 vCPU-minutes."]}}